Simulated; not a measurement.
{"formula": "Ba3SbP", "space_group": "Cmmm", "property": "band gap under pressure", "method": {"name": "r²SCAN+rVV10, from cells of slightly less and more volume with the shape and atoms relaxed, at 0 K", "program": "dft", "known_error": "In our tests of r²SCAN on nine mostly stiff crystals without moments, the gap's dE/d ln V was on average 1.0 eV from the measured one and its dE/dP 7 meV per GPa, though a soft crystal's error per GPa can be many times that."}, "caution": "Some of these results are doubtful; see the notes after them.", "structure": {"cell": {"a": 10.999, "b": 16.091, "c": 4.676}, "sites": [["Ba", "4i", 0, 0.3442, 0], ["Ba", "8q", 0.1899, 0.1176, 0.5], ["Sb", "2a", 0, 0, 0], ["Sb", "2c", 0.5, 0, 0.5], ["P", "4e", 0.25, 0.25, 0]], "relaxed_in": "r²SCAN+rVV10", "starting_structure": "a calculated one from the Alexandria database"}, "values": {"gap_slope_with_pressure_meV_per_GPa": -15.8, "gap_slope_with_log_volume_eV": 0.46, "least_direct_gap_slope_with_log_volume_eV": 0.46, "hydrostatic_bulk_modulus_GPa": 29.1}, "ground_state": {"method": "r²SCAN+rVV10", "program": "dft", "energy_above_hull_meV_per_atom": 86, "band_gap_eV": 0.08, "band_gap_with_spin_orbit_eV": 0.0, "magnetic_order": "none"}, "notes_on_the_results": {"notes": ["With 1% less and more volume (steps of 0.01 in ln V), and the shape and atoms relaxed, the pressure changes by +0.30 and −0.29 GPa, which is a bulk modulus of 29.1 GPa. Each 1% of volume changes a by 0.40%, b by 0.26% and c by 0.34%.", "The r²SCAN+rVV10 gap changes by −5 meV when squeezed and by +4 meV when stretched, so dE/d ln V is 0.46 eV and dE/dP is −15.8 meV per GPa.", "The gap stays direct, so the least direct gap has nearly the same slope.", "A slope of under 1 eV in the volume is within the method's error, so even its sign is unsure.", "Spin–orbit coupling closes the gap in r²SCAN+rVV10, so these values, which leave it out, may be far off.", "The remaining notes are on the crystal's structure and ground state.", "Another structure of this formula, one from Alexandria in space group P2_1/c, lies 56 meV per atom below the crystal.", "In r²SCAN+rVV10, a gap as narrow as this crystal's is often half the real one, or less."]}, "run_times": {"this_property": ["r²SCAN+rVV10 relaxation in a fixed cell, 6 runs (10 atoms, 210 k-points): from 9 s (1 step) to 31 s (4 steps) on 16 vCPUs, summing to 1.8 min.", "r²SCAN+rVV10 single point with band energies, 2 runs (10 atoms, 120 k-points): 15 s (bands at 102 k-points) and 24 s (bands at 118 k-points) on 16 vCPUs (Intel Xeon).", "Together these used 39 vCPU-minutes."]}}